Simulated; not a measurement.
{"formula": "Zr2CoCuSn2", "space_group": "P3m1", "property": "plasma frequency and Fermi velocity", "method": {"name": "r²SCAN", "program": "The DFT code and BoltzTraP2 26.3.1", "known_error": "In our tests on 28 metals, its plasma frequencies missed the measured ones by 13% in the median and were mostly too high, most of all in the magnets Fe and FeSn, at 1.7 and 2.6 times the measured."}, "notes": ["BoltzTraP2 interpolated the bands from 1870 irreducible k-points. The sums over the Fermi surface are at 300 K, without spin–orbit coupling, averaged over magnetic domains. The plasma frequency is Drude's, unscreened. All electrons are taken to have one mean free path λ, which isn't calculated. Correlations that make electrons heavier are left out.", "These are the figures of the magnetic order that is given, and can change much with that order."], "caution": "Some of these results are doubtful; see the notes after them.", "structure": {"cell": {"a": 4.346, "c": 6.851}, "sites": [["Zr", "1a", 0, 0, 0], ["Zr", "1a", 0, 0, 0.481], ["Co", "1b", "1/3", "2/3", 0.1387], ["Cu", "1c", "2/3", "1/3", 0.6469], ["Sn", "1b", "1/3", "2/3", 0.7521], ["Sn", "1c", "2/3", "1/3", 0.2431]], "relaxed_in": "r²SCAN", "starting_structure": "a calculated one from the Materials Project"}, "values": {"plasma_frequency_eV": 0.71, "rms_fermi_velocity_1e5_m_per_s": 2.2, "resistivity_times_mean_free_path_1e-16_ohm_m2": 278, "lowest_plasma_frequency_eV": 0.45, "highest_plasma_frequency_eV": 0.81, "resistivity_times_mean_free_path_along_best_axis_1e-16_ohm_m2": 235, "resistivity_times_mean_free_path_along_worst_axis_1e-16_ohm_m2": 436}, "ground_state": {"method": "r²SCAN", "program": "dft", "energy_above_hull_meV_per_atom": 0, "magnetic_order": "antiferromagnetic"}, "notes_on_the_results": {"notes": ["The plasma frequency is 0.81 eV in the ab plane and 0.45 along c, with a root mean square of 0.71. On their own k-mesh, these sums have 0.074 states per eV and atom at the Fermi level.", "The resistivity times λ is 235 × 10⁻¹⁶ Ω m² in the ab plane and 436 along c, with a harmonic mean of 278.", "In this method it has few carriers, whose number rests on a slight overlap of the bands, so these figures are only rough.", "The remaining notes are on the crystal's structure and ground state.", "Only some starts reach its moments, and DFT often gives such a metal moments that the real one lacks, so this one's may not be real.", "A further run with spin–orbit coupling ended with markedly other moments than the ground state's, which may or may not be the coupling's doing."]}, "run_times": {"this_property": ["r²SCAN single point with band energies, 11 runs (12 atoms, 486 k-points, spin-polarised): from 93 s (bands at 95 k-points) to 2.9 min (bands at 468 k-points) on 16 vCPUs (AMD EPYC), summing to 25 min.", "BoltzTraP2, band interpolation and Boltzmann transport, 4 runs (12 atoms, 8 bands): from 3 s (95 irreducible k-points) to 18 s (1,870 irreducible k-points) on 4 vCPUs, summing to 28 s.", "Together these used 6.8 vCPU-hours."]}}